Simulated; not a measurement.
{"material": "amorphous Si₂₄Ta₁₉Al₆Te₅₁ oxide", "family": "optical oxide films and glasses", "design": {"base": "Te", "second": "Ta", "second_percent": 19, "third": "Si", "third_percent": 24, "fourth": "Al", "fourth_percent": 6}, "nominal_atomic_percent": {"Al": 1.96, "O": 67.37, "Si": 7.83, "Ta": 6.2, "Te": 16.64}, "method": "One cell of this glass, which learned potentials quenched from the melt and DFT then relaxed. One cell's values scatter about the glass's. Springs kept the hot anions from pairing. So fast a quench leaves more disorder than a real glass has, and the composition may really crystallise or unmix. VASP then calculated the cells in r²SCAN+rVV10 at one k-point, without spin. A cell counts as relaxed if no force is over 0.15 eV/Å. A learned potential proposes how the ions follow a strain or a field, and directions in which it slides are pinned. That can leave one cell's modulus a fifth too high. The moduli are Voigt's averages, an upper bound. Neighbours are counted within 1.32 times the cation's usual distance to its three nearest anions, and their means are over the cations. The mean bond length averages each kind of bond's median. The formation energy is from the elements' crystals and molecules, whose runs had their own cutoff and k-meshes, with no correction. The electrons' responses are plain r²SCAN's. The spectrum is of independent electrons on a finer mesh, with the empty bands raised by HSE06's shift. Tauc's line is fitted where α is 30,000 to 200,000 per cm, and no gap is given where it ends well below the cells' lowest transitions. The index is at 633 nm, from ε∞ in a finite field, with that spectrum's dispersion.", "check_against_measurements": {"summary": "Against measurements on dense films and bulk glasses of oxides and oxynitrides, this method's mean error, and its root-mean-square error in a change, were: density 1% low and 5% (45 cases); Young's modulus 18% low and 21% (29 cases); index 1% high and 3% (34 cases); dielectric constant κ 3% low and 37% (76 cases); Tauc gap 13% low and 23% (31 cases, and 1 with no value). Over amorphous materials of all sorts, they were 1% high and 2% for 50 bond lengths, and 1% high and 13% for 53 coordination numbers. No formation energy or thermal conductivity was compared.", "properties": {"density": {"bar": "met", "least_change_taken_as_resolved": "12%"}, "Young's modulus": {"bar": "missed, with an error in a change of 21% (23% among films), against a bar of 11% and 64% for predicting no change", "least_change_taken_as_resolved": "26%"}, "refractive index": {"bar": "missed, with an error in a change of 4.1% among films, against a bar of 3.5% and 19% for predicting no change", "least_change_taken_as_resolved": "7%"}, "dielectric constant κ": {"bar": "missed, with an error in a change of 37% (45% among films), against a bar of 15% and 90% for predicting no change", "least_change_taken_as_resolved": "57%"}, "Tauc gap": {"bar": "missed, with an error in a change of 23%, against a bar of 9% and 39% for predicting no change", "least_change_taken_as_resolved": "26%"}, "mean bond length": {"bar": "missed, with an error in a change of 2.7% among films, against a bar of 2% and 22% for predicting no change", "least_change_taken_as_resolved": "4%"}, "mean coordination number": {"bar": "missed, with an error in a change of 13% (15% among films), against a bar of 10% and 69% for predicting no change", "least_change_taken_as_resolved": "17%"}}}, "atoms_in_the_cell": {"Al": 2, "O": 68, "Si": 8, "Ta": 6, "Te": 17}, "density_g_per_cm3": 5.076, "youngs_modulus_gpa": 70.47, "mean_coordination": 4.242, "mean_bond_length_angstrom": 1.859, "formation_energy_ev_per_atom": -2.052, "static_dielectric_constant": 13.884, "refractive_index": 1.969, "tauc_gap_ev": 3.81, "bulk_modulus_gpa": 40.888, "shear_modulus_gpa": 29.054, "electronic_dielectric_constant": 3.707, "hse06_gap_between_levels_at_gamma_ev": 4.02, "failures": [], "structure_from_the_learned_potential": {"cubic_cell_side_angstrom": 11.367, "positions_angstrom": {"Al": [[8.855, 6.4, 7.161], [1.779, 3.584, 1.383]], "O": [[4.626, 4.509, 10.403], [0.329, 1.661, 9.245], [1.625, 3.614, 4.992], [8.427, 9.455, 2.295], [3.116, 6.744, 10.446], [1.721, 6.37, 8.206], [10.277, 9.776, 6.572], [4.427, 3.873, 3.679], [3.414, 10.23, 4.141], [2.897, 4.924, 1.23], [8.065, 5.391, 2.535], [10.535, 9.18, 0.62], [4.239, 0.334, 1.429], [0.034, 1.617, 6.133], [7.251, 5.406, 11.362], [9.558, 6.639, 0.32], [5.053, 8.614, 5.394], [5.168, 6.398, 1.065], [8.595, 4.794, 7.777], [7.128, 4.106, 4.734], [0.449, 7.05, 1.627], [9.171, 3.052, 3.249], [4.92, 2.997, 1.277], [3.094, 1.198, 9.715], [7.608, 3.113, 0.815], [5.794, 6.902, 9.805], [3.676, 7.7, 3.3], [5.612, 1.67, 10.437], [10.107, 3.395, 10.564], [5.993, 4.778, 7.154], [8.012, 9.266, 5.115], [5.287, 11.245, 5.427], [8.527, 0.618, 2.283], [3.309, 10.056, 6.815], [6.961, 3.681, 9.436], [4.549, 9.028, 0.842], [5.156, 2.595, 5.779], [0.297, 7.518, 10.328], [10.387, 5.896, 3.574], [10.566, 0.8, 0.188], [0.276, 4.09, 7.701], [8.855, 9.839, 8.996], [10.042, 3.96, 5.532], [2.408, 2.371, 2.499], [1.039, 10.516, 4.904], [10.454, 6.8, 7.811], [8.653, 6.34, 5.421], [10.951, 10.973, 2.737], [7.607, 1.227, 4.838], [7.077, 8.126, 0.386], [1.643, 5.987, 3.72], [3.524, 5.276, 5.946], [10.427, 8.789, 4.072], [4.003, 7.844, 8.144], [8.117, 10.735, 0.059], [5.22, 0.913, 7.988], [5.647, 6.266, 4.472], [2.169, 7.713, 5.866], [4.704, 10.655, 10.139], [7.905, 7.797, 7.53], [9.18, 1.206, 9.406], [0.347, 4.391, 1.932], [7.472, 2.522, 7.223], [1.559, 2.71, 11.285], [2.092, 9.738, 1.856], [2.497, 2.218, 7.38], [6.227, 8.371, 3.03], [7.48, 11.073, 7.153]], "Si": [[4.662, 0.763, 9.471], [10.845, 7.607, 0.386], [0.35, 5.792, 2.701], [7.197, 3.967, 7.89], [6.325, 6.746, 11.334], [4.286, 10.029, 5.519], [5.105, 7.701, 4.062], [10.407, 1.87, 10.325]], "Ta": [[9.804, 10.829, 1.294], [8.5, 9.489, 7.066], [5.258, 4.517, 5.253], [6.309, 1.216, 6.364], [6.018, 3.394, 11.066], [8.832, 4.814, 4.241]], "Te": [[7.819, 11.267, 9.625], [1.897, 1.88, 5.675], [0.122, 5.951, 9.117], [8.642, 8.12, 3.756], [1.946, 2.704, 9.427], [7.61, 2.012, 3.092], [10.265, 2.974, 7.104], [2.34, 8.517, 7.582], [1.687, 5.544, 5.624], [2.046, 9.021, 3.595], [4.254, 6.018, 9.054], [3.348, 10.467, 0.356], [10.56, 10.668, 4.716], [3.278, 6.715, 1.013], [8.909, 4.713, 0.883], [6.468, 9.56, 1.49], [4.231, 2.113, 2.772]]}}, "structure_relaxed_by_dft": {"cubic_cell_side_angstrom": 11.477, "positions_angstrom": {"Al": [[8.965, 6.431, 7.213], [1.848, 3.684, 1.37]], "O": [[4.691, 4.642, 10.505], [0.451, 1.574, 9.397], [1.661, 3.642, 5.067], [8.503, 9.54, 2.343], [3.129, 6.806, 10.561], [1.699, 6.452, 8.318], [10.288, 9.803, 6.635], [4.561, 3.927, 3.674], [3.408, 10.31, 4.189], [2.958, 5.049, 1.281], [8.187, 5.371, 2.534], [10.647, 9.27, 0.67], [4.262, 0.379, 1.435], [0.021, 1.668, 6.227], [7.31, 5.564, 11.46], [9.599, 6.777, 0.503], [5.084, 8.727, 5.41], [5.194, 6.521, 1.064], [8.675, 4.804, 7.791], [7.227, 4.199, 4.758], [0.455, 7.133, 1.687], [9.262, 3.026, 3.335], [4.95, 3.056, 1.237], [3.167, 1.244, 9.81], [7.64, 3.253, 0.794], [5.793, 7.068, 9.928], [3.72, 7.792, 3.311], [5.686, 1.774, 10.486], [10.234, 3.306, 10.557], [6.069, 4.802, 7.175], [8.046, 9.332, 5.131], [5.246, 11.383, 5.526], [8.582, 0.619, 2.295], [3.3, 10.1, 6.864], [7.02, 3.823, 9.519], [4.635, 9.177, 0.884], [5.254, 2.641, 5.806], [0.227, 7.523, 10.487], [10.509, 5.876, 3.587], [10.685, 0.767, 0.218], [0.259, 4.12, 7.782], [8.787, 9.822, 9.07], [10.133, 3.947, 5.602], [2.485, 2.497, 2.506], [0.993, 10.519, 4.973], [10.518, 6.828, 7.974], [8.826, 6.36, 5.46], [11.004, 11.038, 2.809], [7.634, 1.23, 4.876], [7.115, 8.251, 0.419], [1.655, 6.02, 3.77], [3.574, 5.291, 5.942], [10.469, 8.839, 4.129], [3.957, 7.963, 8.272], [8.244, 10.821, 0.048], [5.272, 0.921, 8.067], [5.694, 6.354, 4.522], [2.238, 7.731, 5.918], [4.82, 10.838, 10.296], [7.96, 7.81, 7.52], [9.429, 1.0, 9.454], [0.399, 4.469, 1.899], [7.504, 2.512, 7.338], [1.681, 2.829, 11.366], [2.166, 9.845, 1.87], [2.51, 2.181, 7.431], [6.283, 8.458, 3.052], [7.517, 11.157, 7.166]], "Si": [[4.737, 0.814, 9.568], [10.932, 7.682, 0.456], [0.374, 5.838, 2.725], [7.262, 3.996, 7.95], [6.354, 6.883, 11.448], [4.283, 10.125, 5.57], [5.149, 7.787, 4.09], [10.575, 1.785, 10.396]], "Ta": [[9.897, 10.922, 1.323], [8.506, 9.541, 7.111], [5.356, 4.569, 5.29], [6.342, 1.213, 6.439], [6.064, 3.489, 11.146], [8.979, 4.823, 4.288]], "Te": [[7.946, 11.347, 9.731], [1.87, 1.895, 5.74], [0.128, 5.986, 9.235], [8.695, 8.194, 3.787], [1.984, 2.711, 9.513], [7.706, 2.009, 3.148], [10.358, 3.015, 7.204], [2.312, 8.582, 7.608], [1.743, 5.572, 5.661], [2.078, 9.108, 3.582], [4.285, 6.15, 9.172], [3.446, 10.6, 0.356], [10.642, 10.707, 4.781], [3.311, 6.823, 1.016], [8.932, 4.834, 0.857], [6.538, 9.665, 1.541], [4.297, 2.209, 2.762]]}}, "run_times": ["melt and quench on the learned potential PET-MAD-S 1.6 (with VASP's single points, to correct its pressure), 6 runs (98 to 102 atoms): 6,123 to 10,176 s each on 4 vCPUs (AMD EPYC).", "r²SCAN+rVV10 relaxation in VASP, 6 runs (98 to 102 atoms): 331 to 1,507 s each on 16 vCPUs (AMD EPYC, Intel Xeon).", "r²SCAN response to a field in VASP, 4 runs (98 to 101 atoms): 1,233 to 1,684 s each on 16 vCPUs (AMD EPYC, Intel Xeon).", "r²SCAN+rVV10 force constants in VASP, 4 runs (98 to 101 atoms): 408 to 590 s each on 16 vCPUs (AMD EPYC, Intel Xeon).", "r²SCAN+rVV10 elastic constants in VASP, 6 runs (98 to 102 atoms): 682 to 1,332 s each on 16 vCPUs (AMD EPYC, Intel Xeon).", "HSE06 levels in VASP, 4 runs (98 to 101 atoms): 145 to 277 s each on 16 vCPUs (AMD EPYC, Intel Xeon).", "r²SCAN optical spectrum in VASP, 4 runs (98 to 101 atoms): 392 to 757 s each on 16 vCPUs (AMD EPYC, Intel Xeon)."]}